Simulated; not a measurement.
{"formula": "CuGeO3", "space_group": "C2/m", "property": "a calculation that gave no result", "of": {"calculation": "magnetocrystalline anisotropy", "settings": {"functional": "r2SCAN", "self-consistent": false}}, "method": {"name": "magnetocrystalline anisotropy, for the crystal as relaxed in r²SCAN+U+rVV10 (U = 3 eV on Cu)", "program": "dft"}, "notes": ["The remaining notes are on the crystal's structure and ground state.", "In our tests on ten oxides and oxychlorides of divalent Cu, the gap in r²SCAN with a U missed measured ones by 0.4 eV on average, and was from 1.0 too narrow to 0.4 too wide.", "r²SCAN+U+rVV10 can choose the wrong magnetic order, or give one to a crystal that really has none."], "structure": {"cell": {"a": 11.325, "b": 2.972, "c": 6.784, "beta": 101.43}, "sites": [["Cu", "4i", 0.1221, 0, 0.421], ["Ge", "4i", 0.3873, 0, 0.1722], ["O", "4i", 0.1489, 0, 0.9642], ["O", "4i", 0.319, 0, 0.3856], ["O", "4i", 0.4556, 0, 0.7397]], "relaxed_in": "r²SCAN+U+rVV10 (U = 3 eV on Cu)", "starting_structure": "a calculated one from the Alexandria database"}, "ground_state": {"method": "r²SCAN+U+rVV10", "program": "dft", "energy_above_hull_meV_per_atom": 77, "magnetic_order": "antiferromagnetic"}, "notes_on_the_results": {"notes": ["The anisotropy is not settled, since second variation couldn't be solved, and self-consistent runs alone aren't made for an order of so low a symmetry. The finest k-mesh has 48 points, with a smearing of 0.05 eV.", "The remaining notes are on the crystal's structure and ground state.", "Another structure of this formula, one from the Materials Project in space group Pmma, lies 33 meV per atom below the crystal."]}, "run_times": {"this_calculation": ["r²SCAN single point with force-theorem magnetic anisotropy, stopped by an error (20 atoms, 48 k-points, spin-polarised): 41 s on 16 vCPUs (AMD EPYC).", "r²SCAN single point (20 atoms, 48 k-points, spin-polarised): 21 s on 16 vCPUs (AMD EPYC).", "pymatgen, Ewald sums of magnetic dipoles: 1 s on 4 vCPUs (AMD EPYC).", "Together these used 17 vCPU-minutes."]}}